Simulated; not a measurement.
{"material": "amorphous SiO₂/largely crystalline HfO₂ with an oxide layer of 50% C and 50% Ta", "family": "dipole layers between amorphous silica and largely crystalline hafnia", "design": {"dopant": "Ta", "codopant": "C", "share": 50}, "added_cations_1e14_per_cm2": {"C": 3.63, "Ta": 3.63}, "method": "Learned potentials made this structure. NEP89 quenched the two films, and PET-MAD relaxed them, and then, with every mass set to 25 u, melted the middle of the stack at 5000 K, held it at 3200 K for 4.5 ps, cooled it to 1400 K in 9 ps and then to 100 K, and relaxed it. r²SCAN at 500 eV (PAW, Γ point, dipole correction) then relaxed it for up to 12 steps, towards 0.12 eV/Å. Atoms tagged 0 stayed where the potentials put them, and those tagged 2 moved as one body. The undoped stacks' and crystalline oxides' values were calculated beforehand in the DFT code, with the same PAW files. A threshold shift is the vacuum step of a blank, which is the same stack with a layer of HfO₂, less this stack's. In trials with C alone, no chain of bonds joined the silica to the hafnia in 12 of 16 cells. The shift of such a cell is that of two separate faces with the oxide between them, and not of a bonded gate stack. About half of the carbon was free CO₂.", "check_against_measurements": "This method missed its check: for six elements, differences between mean shifts were 0.32 V off, where 0.25 was allowed and predicting no change gives 0.44. That supports a large change's direction, and not its size. The other quantities are unchecked.", "limits": "There is no silicon channel, gate metal or fixed charge, and the layer was put at the interface by hand. The potentials have no explicit long-range electrostatics. PET-MAD's energies favour large dipoles more than r²SCAN's do, so it probably exaggerates differences between layers. The slab's free faces can set its gap. The melt's height is fixed by an assumed volume for each oxide, which the added thickness mostly repeats.", "note": "This is one small glass. Its step scatters from glass to glass by 0.6 to 1.2 V, depending on the layer, so only the mean of many is a prediction. A state's shares are as the DFT code divides it among the atoms, and another division would give other shares.", "zero_of_the_shifts": "The blank only adds HfO₂ to HfO₂, which should shift nothing, yet its vacuum step lies 0.26 ± 0.05 V from that of the stack with no layer, for an unknown cause. So the zero of these shifts is unsure by about that much, and those from the blank were mostly more negative than the measured ones.", "threshold_shift_of_all_cells_V": {"mean": -0.28, "standard_error": 0.088, "cells": 122, "mean_from_the_stack_with_no_layer": -0.017}, "r2SCAN": {"vacuum_step_hafnia_less_silica_eV": -1.711, "slab_gap_eV": 4.105, "highest_filled_state_shares": {"Si": 0.0, "O": 0.95, "Hf": 0.04, "Ta": 0.01, "C": 0.0}, "lowest_empty_state_shares": {"Si": 0.0, "O": 0.44, "Hf": 0.56, "Ta": 0.01, "C": 0.0}, "threshold_shift_V": 0.171, "largest_force_left_eV_per_angstrom": 0.103, "dopants": {"C": {"effective_coordination_number": 2.0, "oxygen_bond_angstrom": 1.16, "share_of_its_oxygens_on_Si": 0.0, "share_of_its_oxygens_on_Hf": 0.25}, "Ta": {"effective_coordination_number": 4.6, "oxygen_bond_angstrom": 1.917, "share_of_its_oxygens_on_Si": 0.18, "share_of_its_oxygens_on_Hf": 0.59}}, "Si_O_Si_bridges": 46, "oxygens_on_one_Si": 4, "O_O_bonds": 0}, "structure_from_the_learned_potentials": {"cell_angstrom": [10.5, 10.5, 31.0], "elements": "Si O Si O O O O Si Si Si O Si Si O O O O O Si O O O Si Si O O Si O O Si Si O Si O O O O O Si O O Si O O O O O Si Si O O O O Si Si O O O O O O Si Si O O O O Si O Si O O O Hf Hf O Hf Hf O Hf Hf O O O O O O O O O Hf Hf Hf O O O O O O O Hf Hf Hf Hf O O O O Hf O O O Hf O O Hf O O O O O Hf O O O O O Hf O O O O Hf O Hf Hf Hf Hf O O O O O Hf O O O O O Ta O C O O Ta O Ta O O O O O C C O C Ta O O O", "tags": "11111001000011011001110101010110000100111000010100101100000111001011101122211121121121111122211112121112121211111212221211212212111211111211122111111111111111111111111111", "positions_angstrom": [[6.382, 6.95, 10.001], [0.195, 9.308, 12.204], [1.849, 4.607, 11.012], [3.447, 1.725, 12.778], [7.193, 0.425, 10.116], [4.228, 0.771, 6.384], [3.615, 0.023, 8.738], [10.07, 6.234, 10.469], [8.544, 1.323, 6.5], [1.654, 8.799, 7.004], [7.317, 7.693, 6.481], [6.32, 3.353, 6.536], [7.686, 4.611, 11.357], [7.245, 3.362, 10.422], [10.498, 6.438, 8.925], [6.736, 5.928, 11.209], [9.146, 4.949, 10.763], [3.289, 8.769, 6.835], [4.272, 9.977, 7.354], [6.548, 8.462, 10.5], [0.656, 1.3, 12.476], [9.05, 7.776, 13.727], [1.027, 1.058, 6.215], [5.892, 3.058, 9.593], [3.034, 5.487, 8.401], [4.976, 2.199, 10.648], [7.544, 6.204, 7.124], [9.281, 7.518, 11.042], [8.376, 9.32, 8.364], [4.983, 1.572, 12.168], [7.276, 3.078, 14.015], [3.107, 3.1, 7.51], [0.102, 6.146, 7.345], [7.594, 2.522, 5.951], [7.888, 10.376, 6.084], [8.75, 2.385, 14.394], [9.104, 5.886, 6.817], [1.35, 9.315, 8.546], [1.887, 2.22, 12.999], [9.789, 0.262, 10.266], [0.938, 5.924, 11.262], [2.081, 4.222, 8.045], [1.308, 1.248, 7.821], [0.946, 4.78, 7.038], [2.177, 1.953, 5.437], [1.711, 3.64, 12.27], [8.712, 1.345, 8.144], [6.752, 9.859, 11.27], [7.343, 9.203, 7.084], [6.665, 4.953, 6.543], [6.09, 2.215, 13.211], [1.139, 9.95, 5.957], [5.466, 0.009, 12.006], [4.068, 5.555, 9.612], [8.544, 0.18, 9.268], [5.803, 9.532, 7.476], [6.145, 2.661, 8.014], [0.892, 7.412, 6.696], [7.179, 6.339, 8.702], [7.674, 4.235, 12.929], [1.52, 3.852, 9.571], [0.467, 0.168, 11.367], [2.012, 0.276, 8.932], [4.918, 3.121, 5.699], [3.356, 5.19, 11.011], [10.025, 1.533, 5.855], [1.808, 0.467, 10.496], [9.267, 8.525, 12.314], [5.184, 4.464, 9.346], [3.613, 2.255, 6.21], [4.797, 6.974, 9.652], [8.058, 9.611, 12.199], [2.089, 9.628, 23.714], [9.095, 7.957, 24.844], [0.356, 5.52, 23.236], [0.306, 8.632, 20.878], [9.048, 2.644, 22.634], [9.0, 5.462, 17.306], [9.104, 4.531, 23.742], [4.262, 0.196, 20.538], [5.877, 7.761, 21.122], [7.345, 6.712, 24.972], [3.792, 3.605, 22.206], [7.533, 1.05, 22.383], [5.593, 1.565, 24.418], [2.685, 7.241, 19.255], [3.535, 1.015, 18.872], [4.061, 3.101, 17.227], [10.485, 5.455, 18.62], [2.312, 10.016, 20.663], [3.836, 0.23, 24.251], [7.337, 0.229, 24.263], [5.592, 7.966, 24.838], [5.537, 7.227, 19.193], [3.71, 1.086, 22.404], [1.209, 2.583, 17.154], [9.466, 8.092, 18.444], [3.847, 9.152, 25.554], [0.318, 1.074, 22.352], [9.095, 1.561, 24.434], [2.29, 7.927, 21.046], [0.517, 0.235, 20.333], [6.116, 3.105, 17.343], [3.855, 5.524, 23.234], [9.229, 5.11, 20.911], [2.094, 1.565, 24.416], [6.76, 1.68, 18.476], [2.084, 7.058, 23.038], [7.49, 4.395, 20.038], [4.17, 8.788, 21.427], [8.758, 2.601, 20.489], [6.09, 9.795, 20.04], [2.111, 2.607, 22.702], [5.606, 4.538, 23.731], [6.672, 3.598, 15.433], [0.334, 0.227, 24.261], [5.586, 7.057, 23.032], [3.845, 6.71, 24.975], [4.641, 9.099, 17.405], [0.341, 9.147, 25.563], [1.33, 2.263, 20.085], [7.324, 8.077, 18.498], [7.334, 9.15, 25.563], [7.981, 6.16, 18.994], [2.104, 4.535, 23.733], [0.346, 6.706, 24.981], [7.271, 3.604, 22.21], [7.36, 5.522, 23.234], [0.947, 6.012, 21.157], [3.299, 7.025, 13.714], [6.758, 9.219, 14.695], [5.594, 9.63, 23.702], [7.39, 0.955, 20.16], [6.718, 5.824, 21.295], [0.52, 4.273, 20.128], [9.597, 7.115, 20.282], [5.524, 2.653, 22.684], [2.091, 7.96, 24.843], [3.941, 6.173, 21.274], [9.894, 9.295, 15.836], [0.399, 3.601, 22.186], [9.098, 7.054, 23.036], [9.089, 9.624, 23.717], [4.036, 5.782, 19.336], [0.845, 10.372, 18.36], [5.636, 4.386, 19.0], [2.641, 8.465, 16.422], [5.827, 1.093, 16.04], [7.78, 6.956, 16.508], [8.19, 8.455, 15.33], [9.951, 4.353, 15.907], [5.048, 0.487, 15.421], [2.534, 4.314, 19.25], [7.986, 3.926, 17.947], [2.628, 2.564, 18.312], [2.458, 5.064, 15.466], [9.688, 10.058, 17.558], [1.374, 2.371, 14.545], [7.719, 9.536, 17.206], [4.035, 5.926, 16.925], [9.075, 0.041, 19.513], [4.209, 10.442, 14.852], [3.181, 7.887, 12.946], [3.245, 5.487, 16.176], [3.068, 8.749, 12.185], [3.629, 8.779, 16.928], [10.279, 2.567, 15.596], [7.846, 8.135, 20.563], [5.567, 1.829, 20.838], [9.499, 1.311, 16.783]]}, "structure_after_r2SCAN": {"cell_angstrom": [10.5, 10.5, 31.0], "elements": "Si O Si O O O O Si Si Si O Si Si O O O O O Si O O O Si Si O O Si O O Si Si O Si O O O O O Si O O Si O O O O O Si Si O O O O Si Si O O O O O O Si Si O O O O Si O Si O O O Hf Hf O Hf Hf O Hf Hf O O O O O O O O O Hf Hf Hf O O O O O O O Hf Hf Hf Hf O O O O Hf O O O Hf O O Hf O O O O O Hf O O O O O Hf O O O O Hf O Hf Hf Hf Hf O O O O O Hf O O O O O Ta O C O O Ta O Ta O O O O O C C O C Ta O O O", "tags": "11111001000011011001110101010110000100111000010100101100000111001011101122211121121121111122211112121112121211111212221211212212111211111211122111111111111111111111111111", "positions_angstrom": [[6.381, 6.927, 10.001], [0.201, 9.235, 12.15], [1.828, 4.572, 11.006], [3.466, 1.666, 12.768], [7.187, 0.414, 10.11], [4.228, 0.771, 6.384], [3.615, 0.023, 8.738], [10.052, 6.196, 10.449], [8.544, 1.323, 6.5], [1.654, 8.799, 7.004], [7.317, 7.693, 6.481], [6.32, 3.353, 6.536], [7.683, 4.579, 11.311], [7.211, 3.319, 10.417], [10.498, 6.438, 8.925], [6.73, 5.894, 11.202], [9.123, 4.905, 10.671], [3.289, 8.769, 6.835], [4.272, 9.977, 7.354], [6.566, 8.433, 10.495], [0.676, 1.208, 12.511], [8.981, 7.69, 13.64], [1.027, 1.058, 6.215], [5.862, 3.033, 9.582], [3.034, 5.487, 8.401], [4.935, 2.142, 10.594], [7.544, 6.204, 7.124], [9.248, 7.48, 10.99], [8.376, 9.32, 8.364], [4.976, 1.51, 12.107], [7.298, 2.995, 13.891], [3.107, 3.1, 7.51], [0.102, 6.146, 7.345], [7.594, 2.522, 5.951], [7.888, 10.376, 6.084], [8.755, 2.292, 14.279], [9.104, 5.886, 6.817], [1.35, 9.315, 8.546], [1.907, 2.155, 12.98], [9.787, 0.267, 10.268], [0.887, 5.859, 11.286], [2.081, 4.222, 8.045], [1.308, 1.248, 7.821], [0.946, 4.78, 7.038], [2.177, 1.953, 5.437], [1.71, 3.554, 12.223], [8.712, 1.345, 8.144], [6.758, 9.831, 11.252], [7.343, 9.203, 7.084], [6.665, 4.953, 6.543], [6.126, 2.15, 13.084], [1.139, 9.95, 5.957], [5.442, -0.056, 11.964], [4.053, 5.548, 9.624], [8.544, 0.18, 9.268], [5.803, 9.532, 7.476], [6.145, 2.661, 8.014], [0.892, 7.412, 6.696], [7.179, 6.339, 8.702], [7.717, 4.197, 12.876], [1.513, 3.838, 9.557], [0.468, 0.12, 11.358], [2.012, 0.276, 8.932], [4.918, 3.121, 5.699], [3.323, 5.189, 11.015], [10.025, 1.533, 5.855], [1.806, 0.456, 10.497], [9.259, 8.478, 12.263], [5.157, 4.444, 9.367], [3.613, 2.255, 6.21], [4.794, 6.958, 9.67], [8.082, 9.603, 12.163], [2.139, 9.474, 23.463], [9.145, 7.803, 24.593], [0.406, 5.366, 22.985], [0.344, 8.51, 20.664], [9.1, 2.494, 22.395], [8.981, 5.474, 17.116], [9.155, 4.376, 23.49], [4.317, 0.046, 20.258], [5.888, 7.595, 20.891], [7.396, 6.558, 24.721], [3.846, 3.457, 21.956], [7.602, 0.885, 22.128], [5.644, 1.41, 24.167], [2.655, 7.116, 19.029], [3.612, 0.99, 18.664], [4.012, 3.103, 17.01], [10.456, 5.359, 18.447], [2.37, 9.866, 20.364], [3.886, 0.075, 24.0], [7.388, 0.074, 24.012], [5.643, 7.811, 24.587], [5.538, 7.124, 18.935], [3.759, 0.926, 22.148], [1.129, 2.602, 17.109], [9.464, 7.971, 18.2], [3.898, 8.997, 25.303], [0.352, 0.91, 22.108], [9.146, 1.406, 24.183], [2.324, 7.797, 20.822], [0.567, 0.076, 20.108], [6.089, 3.034, 17.16], [3.906, 5.369, 22.983], [9.222, 4.98, 20.715], [2.145, 1.41, 24.165], [6.824, 1.641, 18.277], [2.134, 6.904, 22.786], [7.505, 4.287, 19.788], [4.217, 8.667, 21.198], [8.866, 2.477, 20.23], [6.157, 9.654, 19.688], [2.157, 2.444, 22.416], [5.656, 4.383, 23.48], [6.641, 3.492, 15.282], [0.385, 0.072, 24.01], [5.636, 6.903, 22.781], [3.896, 6.556, 24.724], [3.92, 9.028, 17.365], [0.391, 8.992, 25.312], [1.442, 2.124, 19.976], [7.325, 8.045, 18.351], [7.385, 8.996, 25.312], [7.982, 6.088, 18.828], [2.155, 4.38, 23.482], [0.396, 6.552, 24.73], [7.32, 3.436, 21.96], [7.411, 5.367, 22.983], [0.936, 5.875, 20.938], [3.928, 7.192, 13.762], [6.621, 9.15, 14.516], [5.645, 9.476, 23.451], [7.452, 0.84, 19.923], [6.713, 5.662, 21.063], [0.483, 4.109, 19.904], [9.616, 6.977, 20.076], [5.566, 2.502, 22.443], [2.142, 7.806, 24.592], [3.988, 6.054, 21.012], [9.814, 9.282, 15.597], [0.435, 3.458, 21.959], [9.149, 6.9, 22.785], [9.139, 9.47, 23.466], [4.033, 5.686, 19.064], [0.877, 10.282, 18.111], [5.62, 4.28, 18.808], [2.076, 8.129, 16.282], [5.587, 0.956, 15.949], [7.669, 6.907, 16.342], [8.053, 8.427, 15.19], [9.922, 4.324, 15.737], [4.796, 0.329, 15.366], [2.532, 4.222, 19.104], [7.953, 3.911, 17.705], [2.648, 2.513, 18.142], [2.472, 5.078, 15.096], [9.704, 9.982, 17.33], [1.412, 2.34, 14.526], [7.698, 9.482, 17.015], [3.978, 5.89, 16.668], [9.112, -0.126, 19.305], [3.965, 10.251, 14.814], [3.55, 7.858, 12.887], [3.216, 5.469, 15.874], [3.178, 8.521, 12.014], [2.98, 8.578, 16.85], [10.267, 2.536, 15.493], [7.862, 8.0, 20.415], [5.627, 1.649, 20.618], [9.486, 1.269, 16.682]]}, "run_times": ["melt and quench of 2 cells with the learned potential PET-MAD, 64 runs (170 atoms): 2,721 to 7,234 s each on 4 vCPUs (AMD EPYC, Intel Xeon).", "r²SCAN relaxation, 125 runs (170 atoms): 143 to 1,451 s each on 16 vCPUs (AMD EPYC, Intel Xeon).", "HSE06 single point, 4 runs (170 atoms): 526 to 774 s each on 16 vCPUs (AMD EPYC, Intel Xeon)."]}